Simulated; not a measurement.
{"formula": "LaScTaIr2", "space_group": "I-4m2", "property": "Mössbauer parameters", "of": {"nucleus": "193Ir"}, "method": {"name": "r²SCAN", "program": "dft", "known_error": "These runs use's own PAW data, which differ from the ground state's."}, "notes": ["Spin–orbit coupling is left out, which can move the gradients at and beside Ta and Ir. In our tests it moved some heavy elements' by next to nothing, and Bi's in Bi₂Se₃ by over half."], "structure": {"cell": {"a": 4.45, "c": 10.831}, "sites": [["La", "2a", 0, 0, 0], ["Sc", "2c", 0, 0.5, 0.25], ["Ta", "2d", 0, 0.5, 0.75], ["Ir", "4e", 0, 0, 0.378]], "relaxed_in": "r²SCAN", "starting_structure": "a calculated one from the Alexandria database"}, "values": {"sites": {"Ir": {"isomer_shift_mm_per_s": 2.65, "quadrupole_splitting_mm_per_s": -3.47, "Vzz_1e21_V_per_m2": -21.3, "asymmetry": 0.6, "Vzz_axis": "along c (towards a neighbouring Ir)"}}}, "ground_state": {"method": "r²SCAN", "program": "dft", "energy_above_hull_meV_per_atom": 62, "magnetic_order": "none"}, "notes_on_the_results": {"notes": ["The parameters are for atoms at rest. Velocities are for the γ ray of 73 keV. The splitting has the sign of eQVzz, for the ground level's tabulated quadrupole moment Q of +751 mb (Stone, IAEA, INDC(NDS)-0833, 2021).", "By Löwdin's projections in the DFT code, Ir's d orbitals hold 8.02 electrons, and dxy + dx²−y² − (dxz + dyz)/2 − dz² is +0.02, with z along the axis of Vzz. These counts move charge from anions to cations, so they compare only between sites with like neighbours, and to about 0.03 electron. A positive imbalance makes Vzz more positive, but uneven p orbitals, which aren't counted, often outweigh it.", "The isomer shift is against Ir metal, from the density at the nucleus by a straight line that is fitted to the measured shifts of 7 sites. So few sites make the known error itself unsure, and five of them are complex ions, which we calculated in salts of our own choice."]}, "run_times": {"this_property": ["r²SCAN single point with electric field gradients (5 atoms, 3,888 k-points): 1.8 min on 4 vCPUs (Intel Xeon).", "r²SCAN single point with electric field gradients on a coarser k-mesh as a check (5 atoms, 1,600 k-points): 73 s on 4 vCPUs (Intel Xeon).", "r²SCAN single point (5 atoms, 864 k-points): 24 s on 4 vCPUs (AMD EPYC).", "Together these used 14 vCPU-minutes."]}}